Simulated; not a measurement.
{"formula": "SrAs", "space_group": "P-62m", "property": "point defect", "of": {"defect": "Si on As's site", "site": ["As", "2e", 0, 0, 0.298]}, "method": {"name": "HSE06 supercell at one k-point, with the atoms held where r²SCAN+rVV10 left them after a search in PBEsol, and corrected for its size", "program": "VASP 6.6.1, with our DFT code for the band gap and the permittivities, and pydefect 0.10.1 for the correction", "known_error": "Only two deep acceptors' levels were checked, which were 0.06 and 0.13 eV deeper than measured."}, "notes": ["Charges from +3 to −1 were calculated, in a supercell of 48 atoms whose images lie 10.3 Å apart. There, at one mean-value k-point, away from Γ, VASP relaxed 15 defect structures with PBEsol, and then, with r²SCAN+rVV10, the best at each charge that the defect held. A relaxation stops, often at its first step in the second functional, once it is predicted to gain under 4 meV more in the first or 8 meV in the second, and that gain is counted. One that runs out of steps may have up to 50 meV left. The size correction (after Kumagai and Oba) uses a static permittivity of 9.4 to 15.6 by axis. Of two sites it is on the one that is lowest at a charge of −1, by 0.02 eV in PBEsol. Its other charges were started only there, and on another site its levels may differ.", "Each charge's spin was chosen at a k-point that splits degenerate levels, and in PBEsol unless another came close there, so a higher one may be the true one. Only the nearest neighbours are listed, so longer bonds may be left out."], "caution": "Some of these results are doubtful; see the notes after them.", "values": {"host_band_gap_eV": 0.65, "stable_charges": null, "transition_levels": [{"charges": "+1/-1", "above_valence_band_eV": null, "below_conduction_band_eV": null}]}, "structure": {"cell": {"a": 8.268, "c": 6.188}, "sites": [["Sr", "3f", 0.3116, 0, 0], ["Sr", "3g", 0.646, 0, 0.5], ["As", "2e", 0, 0, 0.298], ["As", "4h", "1/3", "2/3", 0.2076]], "relaxed_in": "r²SCAN+rVV10", "starting_structure": "a calculated one from the Materials Project"}, "ground_state": {"method": "r²SCAN+rVV10", "program": "our DFT code", "energy_above_hull_meV_per_atom": 0, "magnetic_order": "none"}, "notes_on_the_results": {"notes": ["VASP then ran HSE06 on two of the defect's structures and on the perfect cell, with the atoms held. Those are the states that were stable in r²SCAN or might become so, and the hybrid hasn't tested any other charge. The valence-band top is the perfect cell's highest level, moved by r²SCAN's step from its k-point to the true top, and the gap of 0.7 eV is HSE06's by our DFT code.", "As the Fermi level rises through the gap, the defect's charge seems to go from +1 to −1. (+1/−1) isn't settled: at a charge of 0, a further electron may well be held like the one before it, but this method can't show by how much. Whatever that state's energy, the charges +1 and −1 cross 0.52 eV above the valence-band top and 0.14 eV below the conduction-band bottom, so the donor level is at least that deep. The charge of −1 may not be stable at all, since the state at a charge of 0 may lie lower.", "Counting from the valence-band top, the study from r²SCAN+rVV10's energies, in the same gap, has (+1/−1) unsettled at 0.50 eV.", "At a charge of −1, it has 1 As at 2.43 Å, where As had 1 As at 2.50 Å. At a charge of +1, with two unpaired electrons and 62% of the atoms' spin on one Si and one As, it has 1 As at 2.29 Å, where As had 1 As at 2.50 Å.", "Not every starting structure settled in the search for a distortion that traps a hole at a charge of −1, so a lower state at a charge of 0 may have been missed.", "The remaining notes are on the crystal's structure and ground state.", "In r²SCAN+rVV10, a gap as narrow as this crystal's is often half the real one, or less."]}, "run_times": {"this_property": ["Our DFT code, r²SCAN single point, 2 runs (12 atoms): 14 s (36 k-points) and 22 s (150 k-points) on 4 vCPUs (AMD EPYC).", "Our DFT code, r²SCAN single point with band energies (12 atoms, 80 k-points, bands at 64 k-points): 15 s on 16 vCPUs (AMD EPYC).", "Our DFT code, r²SCAN single point with band energies, 3 runs (12 atoms, 80 k-points): from 16 s (bands at 6 k-points) to 21 s (bands at 12 k-points) on 4 vCPUs (AMD EPYC), summing to 54 s.", "Our DFT code, HSE06 single point with band energies (12 atoms, 80 k-points, bands at 1 k-point): 72 s on 16 vCPUs (AMD EPYC).", "Our DFT code, r²SCAN DFPT Γ-point phonons, permittivity and Born charges with their ground state (12 atoms, 80 k-points, 252-point k-mesh for the density and further k-points of its own for the field's response): 2.8 min on 16 vCPUs (AMD EPYC).", "pydefect, finite-size charge corrections, 19 runs: 2 to 5 s each on 4 vCPUs, summing to 51 s.", "Its runs, timed or not, include those on the perfect crystal, and the semilocal search for the defect's structures."]}}